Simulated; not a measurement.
{"material": "amorphous Al₆₃La₃₂Si₅ oxide", "family": "amorphous high-κ oxides", "design": {"base": "Al", "second": "La", "second_percent": 32, "third": "Si", "third_percent": 5, "fourth": null, "fourth_percent": 0, "nitrogen": 0}, "nominal_atomic_percent": {"Al": 24.95, "La": 12.67, "O": 60.4, "Si": 1.98}, "method": "One cell of this glass, which learned potentials quenched from the melt and DFT then relaxed. One cell's values scatter about the glass's. Springs kept the hot anions from pairing. So fast a quench leaves more disorder than a real glass has, and the composition may really crystallise or unmix. VASP then calculated the cells in r²SCAN+rVV10 at one k-point, without spin. A cell counts as relaxed if no force is over 0.15 eV/Å. A learned potential proposes how the ions follow a strain or a field, and directions in which it slides are pinned. That can leave one cell's modulus a fifth too high. The moduli are Voigt's averages, an upper bound. Neighbours are counted within 1.32 times the cation's usual distance to its three nearest anions, and their means are over the cations. The mean bond length averages each kind of bond's median. The formation energy is from the elements' crystals and molecules, whose runs had their own cutoff and k-meshes, with no correction. The electrons' responses are plain r²SCAN's. The spectrum is of independent electrons on a finer mesh, with the empty bands raised by HSE06's shift. Tauc's line is fitted where α is 30,000 to 200,000 per cm, and no gap is given where it ends well below the cells' lowest transitions. The index is at 633 nm, from ε∞ in a finite field, with that spectrum's dispersion.", "check_against_measurements": {"summary": "Against measurements on dense films and bulk glasses of oxides and oxynitrides, this method's mean error, and its root-mean-square error in a change, were: density 1% low and 5% (45 cases); Young's modulus 18% low and 21% (29 cases); index 1% high and 3% (34 cases); dielectric constant κ 3% low and 37% (76 cases); Tauc gap 13% low and 23% (31 cases, and 1 with no value). Over amorphous materials of all sorts, they were 1% high and 2% for 50 bond lengths, and 1% high and 13% for 53 coordination numbers. No formation energy or thermal conductivity was compared.", "properties": {"density": {"bar": "met", "least_change_taken_as_resolved": "12%"}, "Young's modulus": {"bar": "missed, with an error in a change of 21% (23% among films), against a bar of 11% and 64% for predicting no change", "least_change_taken_as_resolved": "26%"}, "refractive index": {"bar": "missed, with an error in a change of 4.1% among films, against a bar of 3.5% and 19% for predicting no change", "least_change_taken_as_resolved": "7%"}, "dielectric constant κ": {"bar": "missed, with an error in a change of 37% (45% among films), against a bar of 15% and 90% for predicting no change", "least_change_taken_as_resolved": "57%"}, "Tauc gap": {"bar": "missed, with an error in a change of 23%, against a bar of 9% and 39% for predicting no change", "least_change_taken_as_resolved": "26%"}, "mean bond length": {"bar": "missed, with an error in a change of 2.7% among films, against a bar of 2% and 22% for predicting no change", "least_change_taken_as_resolved": "4%"}, "mean coordination number": {"bar": "missed, with an error in a change of 13% (15% among films), against a bar of 10% and 69% for predicting no change", "least_change_taken_as_resolved": "17%"}}}, "atoms_in_the_cell": {"Al": 25, "La": 13, "O": 61, "Si": 2}, "density_g_per_cm3": 4.2, "youngs_modulus_gpa": 95.359, "mean_coordination": 5.125, "mean_bond_length_angstrom": 2.103, "formation_energy_ev_per_atom": -3.391, "static_dielectric_constant": 12.165, "refractive_index": 1.78, "tauc_gap_ev": 5.932, "bulk_modulus_gpa": 90.776, "shear_modulus_gpa": 35.987, "electronic_dielectric_constant": 3.106, "hse06_gap_between_levels_at_gamma_ev": 4.978, "failures": [], "structure_from_the_learned_potential": {"cubic_cell_side_angstrom": 11.164, "positions_angstrom": {"Al": [[5.17, 5.53, 8.63], [8.851, 0.225, 7.066], [4.532, 1.347, 0.662], [4.347, 7.34, 0.045], [5.345, 8.173, 6.776], [9.82, 6.604, 5.464], [6.888, 10.256, 5.021], [6.922, 11.032, 2.162], [1.663, 7.548, 11.038], [6.617, 10.431, 8.801], [4.257, 10.062, 10.397], [0.322, 0.595, 7.419], [2.466, 4.859, 9.609], [10.067, 8.055, 1.271], [3.14, 10.277, 7.504], [6.722, 2.013, 3.965], [8.023, 5.088, 9.159], [4.225, 6.517, 3.11], [1.84, 2.759, 0.914], [6.657, 7.973, 9.68], [1.577, 0.287, 5.047], [8.531, 4.348, 3.877], [2.658, 8.406, 5.216], [8.757, 10.365, 10.961], [4.51, 1.159, 5.758]], "La": [[10.319, 1.758, 2.373], [10.454, 2.637, 9.919], [5.477, 4.218, 1.306], [0.618, 5.44, 2.713], [3.02, 3.238, 4.036], [1.068, 10.608, 10.503], [3.658, 10.051, 2.616], [10.456, 9.427, 4.601], [10.553, 3.403, 6.179], [6.08, 4.728, 5.731], [7.268, 7.615, 3.035], [10.012, 8.155, 8.504], [5.412, 2.239, 8.652]], "O": [[5.309, 0.496, 1.96], [6.455, 9.795, 3.354], [1.699, 5.316, 8.106], [7.914, 9.512, 9.594], [3.39, 0.016, 0.342], [5.073, 6.768, 1.565], [1.209, 3.171, 2.525], [9.41, 0.81, 10.87], [7.617, 10.045, 1.006], [0.767, 1.397, 0.663], [6.583, 4.491, 8.256], [3.041, 9.876, 9.169], [1.601, 4.639, 5.472], [0.834, 8.189, 9.667], [5.523, 2.501, 10.952], [2.866, 6.282, 10.661], [8.512, 10.78, 5.438], [4.669, 2.874, 6.122], [4.24, 0.466, 7.311], [8.36, 5.789, 4.876], [5.461, 0.085, 9.823], [1.851, 9.712, 4.33], [5.658, 6.089, 3.997], [0.163, 0.434, 3.913], [5.072, 6.465, 7.136], [10.85, 6.929, 4.11], [10.808, 5.797, 6.682], [3.821, 9.029, 6.412], [7.741, 3.143, 4.885], [3.513, 2.596, 1.409], [0.981, 1.709, 6.064], [10.229, 10.379, 7.629], [1.796, 7.238, 6.132], [9.411, 4.238, 8.59], [9.481, 8.094, 6.239], [5.495, 6.542, 9.999], [3.241, 0.81, 4.543], [1.578, 3.775, 10.66], [5.404, 8.779, 10.855], [9.869, 1.627, 7.389], [10.159, 3.815, 3.84], [8.944, 6.654, 1.107], [2.995, 8.576, 0.565], [7.285, 0.499, 7.809], [10.12, 9.271, 0.008], [10.069, 4.146, 0.943], [1.584, 10.591, 6.728], [0.51, 7.301, 1.188], [4.042, 4.278, 9.08], [3.112, 5.238, 2.824], [0.852, 1.072, 9.002], [3.615, 7.968, 3.796], [6.504, 8.658, 5.599], [7.725, 4.671, 10.892], [7.817, 4.683, 2.296], [6.025, 0.687, 4.996], [8.0, 6.871, 9.158], [7.812, 1.239, 2.82], [5.908, 8.886, 8.274], [9.36, 8.729, 2.741], [5.482, 3.153, 3.409]], "Si": [[8.735, 5.036, 0.941], [1.315, 5.783, 6.61]]}}, "structure_relaxed_by_dft": {"cubic_cell_side_angstrom": 11.157, "positions_angstrom": {"Al": [[5.147, 5.52, 8.597], [8.803, 0.221, 7.255], [4.652, 1.171, 0.438], [4.373, 7.256, 0.029], [5.299, 8.2, 6.804], [9.854, 6.627, 5.427], [6.932, 10.275, 5.101], [6.961, 11.042, 2.18], [1.677, 7.503, 10.949], [6.447, 10.451, 8.947], [4.062, 9.872, 10.517], [0.293, 0.646, 7.454], [2.46, 4.808, 9.588], [10.09, 8.029, 1.218], [3.108, 10.275, 7.51], [6.743, 2.036, 4.003], [8.005, 5.095, 9.12], [4.242, 6.538, 3.091], [1.904, 2.699, 0.859], [6.631, 7.97, 9.667], [1.546, 0.311, 5.08], [8.547, 4.369, 3.849], [2.662, 8.385, 5.173], [8.74, 10.343, 10.929], [4.523, 1.166, 5.784]], "La": [[10.336, 1.793, 2.352], [10.437, 2.685, 9.925], [5.48, 4.105, 1.262], [0.661, 5.434, 2.679], [3.024, 3.258, 4.081], [0.954, 10.634, 10.43], [3.593, 10.195, 2.664], [10.443, 9.46, 4.542], [10.452, 3.411, 6.193], [6.104, 4.787, 5.701], [7.276, 7.646, 2.971], [9.985, 8.125, 8.492], [5.417, 2.274, 8.618]], "O": [[5.341, 0.454, 1.895], [6.606, 9.825, 3.416], [1.716, 5.264, 8.077], [7.816, 9.514, 9.615], [3.283, 11.083, 0.46], [5.09, 6.673, 1.541], [1.308, 3.151, 2.478], [9.441, 0.778, 10.82], [7.653, 10.038, 1.032], [0.757, 1.383, 0.656], [6.573, 4.497, 8.207], [2.955, 9.882, 9.168], [1.572, 4.576, 5.456], [0.815, 8.093, 9.585], [5.709, 2.45, 10.887], [2.876, 6.212, 10.647], [8.529, 10.806, 5.6], [4.682, 2.887, 6.136], [4.257, 0.445, 7.33], [8.389, 5.809, 4.85], [5.253, 0.079, 10.015], [1.802, 9.714, 4.383], [5.665, 6.2, 4.036], [0.192, 0.46, 3.871], [5.041, 6.477, 7.124], [10.881, 6.928, 4.067], [10.815, 5.805, 6.655], [3.777, 9.039, 6.394], [7.771, 3.18, 4.903], [3.609, 2.507, 1.159], [0.891, 1.723, 6.06], [10.218, 10.416, 7.857], [1.881, 7.156, 6.075], [9.408, 4.266, 8.539], [9.528, 8.127, 6.197], [5.499, 6.509, 9.964], [3.229, 0.819, 4.589], [1.547, 3.748, 10.635], [5.409, 8.731, 10.875], [9.82, 1.649, 7.469], [10.176, 3.825, 3.807], [8.946, 6.656, 1.073], [3.032, 8.536, 0.411], [7.212, 0.518, 7.98], [10.096, 9.227, 11.094], [10.077, 4.159, 0.938], [1.545, 10.634, 6.759], [0.548, 7.295, 1.141], [4.05, 4.249, 9.079], [3.126, 5.241, 2.876], [0.89, 1.189, 8.996], [3.592, 8.021, 3.704], [6.495, 8.703, 5.681], [7.747, 4.663, 10.848], [7.814, 4.688, 2.278], [6.043, 0.707, 5.024], [7.963, 6.875, 9.102], [7.83, 1.277, 2.84], [5.784, 8.918, 8.328], [9.412, 8.728, 2.686], [5.486, 3.158, 3.444]], "Si": [[8.727, 5.039, 0.923], [1.328, 5.741, 6.585]]}}, "run_times": ["melt and quench on the learned potential PET-MAD-S 1.6 (with VASP's single points, to correct its pressure), 6 runs (101 atoms): 7,102 to 9,101 s each on 4 vCPUs (AMD EPYC).", "r²SCAN+rVV10 relaxation in VASP, 6 runs (101 atoms): 288 to 830 s each on 16 vCPUs (AMD EPYC, Intel Xeon).", "r²SCAN response to a field in VASP, 4 runs (101 atoms): 1,281 to 3,674 s each on 16 vCPUs (AMD EPYC, Intel Xeon).", "r²SCAN response to a field in VASP (again, by damped steps, as the Born charges had missed their sum rule), 2 runs (101 atoms): 1,384 to 2,342 s each on 16 vCPUs (AMD EPYC, Intel Xeon).", "r²SCAN+rVV10 force constants in VASP, 4 runs (101 atoms): 559 to 1,288 s each on 16 vCPUs (AMD EPYC, Intel Xeon).", "r²SCAN+rVV10 elastic constants in VASP, 6 runs (101 atoms): 1,326 to 1,833 s each on 16 vCPUs (AMD EPYC, Intel Xeon).", "HSE06 levels in VASP, 4 runs (101 atoms): 164 to 417 s each on 16 vCPUs (AMD EPYC, Intel Xeon).", "r²SCAN optical spectrum in VASP, 4 runs (101 atoms): 874 to 1,149 s each on 16 vCPUs (AMD EPYC, Intel Xeon)."]}